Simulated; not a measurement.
{"formula": "CsAsSe2", "space_group": "Pbca", "property": "point defect", "of": {"defect": "Se vacancy", "site": ["Se", "8c", 0.1353, 0.029, 0.4184]}, "method": {"name": "HSE06 supercell at one k-point, with the atoms held where r²SCAN+rVV10 left them after a search in PBEsol, and corrected for its size", "program": "VASP 6.6.1, with our DFT code for the band gap and the permittivities, and pydefect 0.10.1 for the correction", "known_error": "Seven anion vacancies' levels were 0.5 eV from measured ones on average."}, "notes": ["The remaining notes are on the crystal's structure and ground state.", "A real form can lie above another if it is made at high pressure or temperature. DFT can also misrank two forms, as r²SCAN puts rutile above anatase, and hcp Co above bcc.", "The gap in r²SCAN+rVV10 is typically 20 to 30% too narrow, by our tests."], "caution": "Some of these results are doubtful; see the notes after them.", "structure": {"cell": {"a": 6.806, "b": 9.651, "c": 16.533}, "sites": [["Cs", "8c", 0.1352, 0.1953, 0.0767], ["As", "8c", 0.2379, 0.0294, 0.2847], ["Se", "8c", 0.0155, 0.6323, 0.7153], ["Se", "8c", 0.1353, 0.029, 0.4184]], "relaxed_in": "r²SCAN+rVV10", "starting_structure": "a measured one from the Crystallography Open Database"}, "values": {"host_band_gap_eV": 2.0, "stable_charges": [1, 0], "further_charges_may_be_stable": true, "transition_levels": [{"charges": "+1/0", "above_valence_band_eV": 0.6, "below_conduction_band_eV": 1.4}]}, "ground_state": {"method": "r²SCAN+rVV10", "program": "our DFT code", "energy_above_hull_meV_per_atom": 7, "magnetic_order": "none"}, "notes_on_the_results": {"notes": ["Charges from +2 to 0 were calculated, in a supercell of 64 atoms whose images lie 11.8 Å apart. There, at one mean-value k-point, away from Γ, VASP relaxed six defect structures with PBEsol, and then, with r²SCAN+rVV10, the best at each charge that the defect held. A relaxation stops, often at its first step in the second functional, once it is predicted to gain under 4 meV more in the first or 8 meV in the second, and that gain is counted. One that runs out of steps may have up to 50 meV left. The size correction (after Kumagai and Oba) uses a static permittivity of 6.9 to 9.1 by axis. Of two sites it is on the one that is lowest at a charge of +2, by 0.02 eV in PBEsol. Its other charges were started only there, and on another site its levels may differ.", "VASP then ran HSE06 on three of the defect's structures and on the perfect cell, with the atoms held. Those are the states that were stable in r²SCAN or might become so, and the hybrid hasn't tested any other charge. The valence-band top is the perfect cell's highest level, moved by r²SCAN's step from its k-point to the true top, and the gap of 2.0 eV is HSE06's by our DFT code.", "As the Fermi level rises through the gap, the defect's charge seems to go from +1 to 0. (+1/0) lies 0.60 eV above the valence-band top and 1.40 eV below the conduction-band bottom. No negative state was found to be stable in the gap.", "Counting from the valence-band top, the study from r²SCAN+rVV10's energies, in the same gap, has (+1/0) at 0.52 eV.", "At a charge of +1, with one unpaired electron and 62% of the atoms' spin on one As, its nearest As (at first 2.32 Å away) moves about 0.45 Å inwards. At a charge of 0, its nearest As (at first 2.32 Å away) moves about 0.6 Å inwards.", "No run was made at a negative charge, since the search stops where PBEsol shows no level of the defect's own for more electrons, so such a state isn't ruled out.", "The study in r²SCAN has these doubts, which the hybrid hasn't tested. A separate search, for the crystal's doping limits, found this defect lower, with a formation energy at the valence-band top of 2.78 eV at a charge of −1 and 4.40 eV at −2, though perhaps on another site. So a stable charge or a level may be missing or wrong here.", "The remaining notes are on the crystal's structure and ground state.", "The crystal lies 7 meV per atom above another structure of this formula, a measured one (COD 2208447) in space group P2_1/c."]}, "run_times": {"this_property": ["Our DFT code, r²SCAN single point (32 atoms, 12 k-points): 24 s on 4 vCPUs (AMD EPYC).", "Our DFT code, r²SCAN single point (32 atoms, 40 k-points): 21 s on 16 vCPUs (AMD EPYC).", "Our DFT code, r²SCAN single point with band energies, 3 runs (32 atoms): from 23 s (12 k-points, bands at 18 k-points) to 31 s (12 k-points, bands at 39 k-points) on 16 vCPUs, summing to 80 s.", "Our DFT code, HSE06 single point with band energies (32 atoms, 6 k-points, bands at 2 k-points): 4.2 min on 32 vCPUs (Intel Xeon).", "Our DFT code, r²SCAN DFPT Γ-point phonons, permittivity and Born charges with their ground state (32 atoms, 18 k-points, further k-points of its own for the field's response): 8.1 min on 16 vCPUs (Intel Xeon).", "pydefect, finite-size charge corrections, 9 runs: 2 to 3 s each on 4 vCPUs, summing to 23 s.", "Its runs, timed or not, include those on the perfect crystal, and the semilocal search for the defect's structures."]}}